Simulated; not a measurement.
{"subject": "SnO₂ with Si on 2.08% of the Sn sites (5.7×10²⁰ cm⁻³)", "series": ["Dopants on 2.08% of the Sn sites of SnO₂ (5.7×10²⁰ cm⁻³)", "Si on Sn in SnO₂"], "host": {"name": "SnO₂", "space_group": "P4_2/mnm", "conventional_vectors_ang": {"a": [4.759, 0.0, 0.0], "b": [0.0, 4.759, 0.0], "c": [0.0, 0.0, 3.201]}, "about": "Its lattice was relaxed beforehand in our DFT code, with r²SCAN.", "conduction_edge_at": "Γ", "valence_edge_at": "Γ"}, "cell": {"about": "One neutral dopant in a periodic cell with the undoped lattice, so the dopants form an ordered array, all of them substitutional, with no pairs, clusters or compensating defects. It doesn't show whether so much can be dissolved, or how much of it would be active in a real sample. In particular, one neutral dopant can't form a negative DX centre by taking another's electron.", "formula": "Sn47O96Si", "nearest_dopants_apart_ang": 13.5, "vectors_ang": [[-9.519, 9.519, 0.0], [-9.519, -9.519, 0.0], [9.519, 0.0, 9.603]]}, "structure": {"method": "r²SCAN in VASP 6.6.1 (our patched build), on a k-mesh of 3×3×3, through Γ, with our own optimiser. PBEsol first relaxed 6 starts with no symmetry in a cell of 72 atoms: the dopant on its site, with its neighbours moved out or in, with a bond broken in either of two ways, and shaken. r²SCAN then relaxed the lowest few there, each with the symmetry that it nearly had, and the best once more with no symmetry and a bond stretched. The lowest, and up to three others that might be lower at this concentration, were then relaxed in this cell. A form with less symmetry is taken only if it's lower by about 0.03 eV. In r²SCAN, a dopant whose valence differs from the replaced atom's began with a moment, and unless one is given lost it, or was lower without it. A hybrid's own relaxation, which wasn't run, might trap a carrier that this leaves free.", "site": "Sn site, beside 6 O", "point_group": "mmm", "keeps_the_site's_symmetry": true, "dopant's_move_ang": 0.0, "bonds_ang": ["O 1.840", "O 1.840", "O 1.840", "O 1.840", "O 1.886", "O 1.886"], "the_replaced_atom's_bonds_ang": ["O 2.058", "O 2.058", "O 2.067", "O 2.067", "O 2.067", "O 2.067"], "atoms_near_the_dopant_ang": ["Si 0.000 0.000 0.000", "O -0.858 0.858 -1.384", "O -0.858 0.858 1.384", "O 0.858 -0.858 -1.384", "O 0.858 -0.858 1.384", "O 1.334 1.333 0.000", "O -1.334 -1.333 0.000", "Sn 0.000 0.000 3.101", "Sn 0.000 0.000 -3.101", "O -3.339 1.473 0.000", "O -1.473 3.339 0.000", "O 1.473 -3.339 0.000", "O 3.339 -1.473 0.000", "Sn 2.331 2.331 1.572", "Sn -2.331 -2.331 1.572", "Sn -2.331 -2.331 -1.572", "Sn 2.331 2.331 -1.572", "Sn -2.347 2.347 -1.571", "Sn -2.347 2.347 1.571", "Sn 2.347 -2.347 -1.571", "Sn 2.347 -2.347 1.571", "O 1.443 1.443 3.189", "O -1.443 -1.443 3.189", "O -1.443 -1.443 -3.189", "O 1.443 1.443 -3.189"]}, "lattice_strain": {"method": "r²SCAN in VASP 6.6.1 (our patched build): the doped cell's stress, less the undoped cell's and corrected for the plane waves' cutoff and the forces left on its atoms, over the host's stiffness. This is the strain that would free the cell, to first order, averaged over the dopant's orientations. It includes the free carriers' own effect. The bands below are at the undoped lattice, and the gap's further change is the undoped host's under this strain, in r²SCAN.", "known_error": "Against measured lattices, for 17 dopants in Si, Ge, diamond, GaAs, GaSb and two oxides, the median error in the strain over the dopants' density was 0.25 Å³, or 9%, with every sign right, which passed our check. In those oxides, Nb's in SrTiO₃ was 1% too large, and Sn's in In₂O₃ 37% too small. It has no layered host.", "mean_linear_strain_percent": -0.266, "by_axis_percent": {"across c": -0.229, "along c": -0.341}, "linear_strain_over_the_dopants'_density_ang3": -4.63, "gap's_further_change_eV": 0.096}, "bands": {"method": "Each method is a self-consistent run in VASP 6.6.1 (our patched build) on the structure above, with a Gaussian smearing of 0.08 eV and no spin–orbit coupling. Our own script unfolds its orbitals by projecting them on the host's Bloch states. A doped cell's band edge is where most of the weight of the host's edge state has gone, so the dopant's own states may lie in the gap beyond it. Where the dopant splits degenerate states, an edge or valley is the mean of those that fold onto one k-point of the cell. Changes are from the same cell with no dopant, and an edge's own shift is against the mean potential at the cores of the host's atoms beyond the dopant's neighbours. A share on an atom is that of the weight within all the atoms' spheres. Carriers count as free where over half of their orbital (or 35%, if that gives a whole number of them) lies on the host's few states nearest the edge, or nearly all on its nearest dozen, and the edge itself holds some. Two filled orbitals that share one such state evenly count as one. The plane waves reach 430 eV, with the PAW files O_GW, Si_GW and Sn_d. The array folds host states near the conduction edge onto each other, and the dopant's self-consistent potential mixes them. The scattering potential is the root-mean-square matrix element between those that first become nearly level, about 1.07 eV from the edge and 0.57 Å⁻¹ apart, times the cell's volume. Where a second band is nearly level at the same wavevector, the mean includes the element with it too, which may be zero by symmetry. In the Born approximation the rate of scattering between them goes as its square. It isn't a mobility, and says nothing of scattering between other states. It's left out where the dopant mixes them strongly with further levels.", "known_error": "For 11 isovalent dopants in tetrahedral hosts and In₂O₃, HSE06's change of gap, with the lattice free, always had the measured sign, and a median error of 0.02 eV, or 18% (15 to 34% in the meta-GGAs). It missed our check on the differences between one host's dopants. In our tests on F in ZnO and Al in Si, a cutoff of 620 eV with finer grids moved the meta-GGAs' change of gap, Fermi level and mass by at most 1%. For Al in 54 atoms of Si, a finer k-mesh moved HSE06's by 3%, 1% and under 1%. The array's shape matters. For 147 dopants in two shapes of cell, scaled to one concentration, r²SCAN's change of gap differed by a median of 0.012 eV (28% of it), and for one in ten by over 0.04 eV, or more than its own size.", "r²SCAN, a meta-GGA": {"k_mesh": "3×3×3, through Γ", "spin": "It was run without spin.", "outcome": "It gives no free carriers.", "undoped_gap_eV": 1.787, "gap_change_eV": -0.119, "conduction_edge": {"shift_eV": -0.025, "weight_kept_percent": 100, "on_the_dopant_percent": 0.7}, "valence_edge": {"shift_eV": 0.093, "weight_kept_percent": 80, "on_the_dopant_percent": 0.0, "split_between": [{"shift_eV": -0.154, "weight_percent": 18}, {"shift_eV": 0.093, "weight_percent": 80}]}, "gap_between_the_cell's_filled_and_empty_bands_at_the_k_points_run_eV": 1.669, "conduction_band_at_the_level_that_one_electron_for_each_dopant_would_reach": {"slope_over_the_undoped_band's": 1.0, "with_only_the_seven_nearest_put_down_to_the_array": 1.0, "with_the_array's_own_slowing": 1.0, "weight_kept_percent": 99, "on_the_dopant_percent": 0.5, "on_the_replaced_atom_when_undoped_percent": 1.1}, "scattering_potential_for_electrons_eV_ang3": 43.0}, "TASK, a meta-GGA made for band gaps": {"k_mesh": "3×3×3, through Γ", "spin": "It was run without spin.", "outcome": "It gives no free carriers.", "undoped_gap_eV": 2.654, "gap_change_eV": -0.131, "conduction_edge": {"shift_eV": -0.024, "weight_kept_percent": 100, "on_the_dopant_percent": 0.6}, "valence_edge": {"shift_eV": 0.107, "weight_kept_percent": 77, "on_the_dopant_percent": 0.0, "split_between": [{"shift_eV": -0.146, "weight_percent": 21}, {"shift_eV": 0.107, "weight_percent": 77}]}, "gap_between_the_cell's_filled_and_empty_bands_at_the_k_points_run_eV": 2.523, "conduction_band_at_the_level_that_one_electron_for_each_dopant_would_reach": {"slope_over_the_undoped_band's": 1.0, "with_only_the_seven_nearest_put_down_to_the_array": 1.0, "with_the_array's_own_slowing": 0.99, "weight_kept_percent": 99, "on_the_dopant_percent": 0.4, "on_the_replaced_atom_when_undoped_percent": 1.2}, "scattering_potential_for_electrons_eV_ang3": 51.0}, "LAK, a meta-GGA made for gaps and bonding": {"k_mesh": "3×3×3, through Γ", "spin": "It was run without spin.", "outcome": "It gives no free carriers.", "undoped_gap_eV": 2.185, "gap_change_eV": -0.13, "conduction_edge": {"shift_eV": -0.031, "weight_kept_percent": 100, "on_the_dopant_percent": 0.7}, "valence_edge": {"shift_eV": 0.099, "weight_kept_percent": 78, "on_the_dopant_percent": 0.0, "split_between": [{"shift_eV": -0.148, "weight_percent": 20}, {"shift_eV": 0.099, "weight_percent": 78}]}, "gap_between_the_cell's_filled_and_empty_bands_at_the_k_points_run_eV": 2.055, "conduction_band_at_the_level_that_one_electron_for_each_dopant_would_reach": {"slope_over_the_undoped_band's": 1.0, "with_only_the_seven_nearest_put_down_to_the_array": 1.0, "with_the_array's_own_slowing": 1.0, "weight_kept_percent": 99, "on_the_dopant_percent": 0.5, "mostly_in_its_shell": "s", "on_the_replaced_atom_when_undoped_percent": 1.2}, "scattering_potential_for_electrons_eV_ang3": 41.0}, "no_result": {"HSE06": "It wasn't run in this cell."}, "agreement": "The methods agree on the number of free carriers. At the undoped lattice the gap narrows in r²SCAN, TASK and LAK."}, "run_times": ["PBEsol relaxation of a doped cell in VASP, 6 runs (72 atoms): 338 to 903 s each on 8 vCPUs (AMD EPYC, Intel Xeon).", "r²SCAN relaxation of a doped cell in VASP, 5 runs (72 to 144 atoms): 800 to 5,248 s each on 32 vCPUs (AMD EPYC, Intel Xeon).", "r²SCAN bands of the doped cell in VASP (144 atoms): 2,050 s on 32 vCPUs (AMD EPYC).", "r²SCAN bands of the undoped cell in VASP (144 atoms): 1,412 s on 32 vCPUs (AMD EPYC).", "TASK bands of the doped cell in VASP (144 atoms): 2,541 s on 32 vCPUs (AMD EPYC).", "TASK bands of the undoped cell in VASP (144 atoms): 2,735 s on 32 vCPUs (Intel Xeon).", "LAK bands of the doped cell in VASP (144 atoms): 2,345 s on 32 vCPUs (AMD EPYC).", "LAK bands of the undoped cell in VASP (144 atoms): 1,776 s on 32 vCPUs (Intel Xeon).", "r²SCAN stress of the doped cell in VASP (144 atoms): 3,811 s on 32 vCPUs (AMD EPYC).", "r²SCAN stress of the undoped cell in VASP (144 atoms): 2,495 s on 32 vCPUs (Intel Xeon)."]}